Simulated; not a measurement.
{"formula": "SrPdGa4", "space_group": "Pmma", "property": "Bader charges", "method": {"name": "r²SCAN, with Bader's analysis of the density", "program": "our DFT code", "known_error": "In our tests on over 100 crystals, our DFT code's and VASP's mean charges of an element differed by 0.01 e in the median, and by about 0.3 e at most, in perchlorates, where our DFT code's match a calculation with all the electrons."}, "notes": ["Sites are numbered by element in the order of the structure's list, and are given only where an element's atoms differ by 0.05 e or more.", "A Bader charge is not an oxidation state: in a salt it's usually smaller, and in an alloy it also counts how the atoms share the space.", "Our own script averages the atoms' charges, and gives any maximum of the density on a bond between two like atoms of a non-metal or metalloid to those atoms.", "Electrons between the atoms, as in an electride, count as an atom's unless the density has a maximum there."], "caution": "The crystal's structure or ground state is in some doubt; see the notes after the results.", "values": {"mean_charges_e": {"Sr": 1.35, "Pd": -1.0, "Ga": -0.09}, "charges_of_unlike_sites_e": {"Ga1": 0.2, "Ga2": -0.15, "Ga3": -0.2}, "mean_basin_volumes_Å3": {"Sr": 19.6, "Pd": 20.5, "Ga": 20.2}}, "structure": {"cell": {"a": 7.827, "b": 4.101, "c": 7.523}, "sites": [["Sr", "2e", 0.25, 0, 0.3945], ["Pd", "2e", 0.25, 0, 0.8148], ["Ga", "2a", 0, 0, 0], ["Ga", "2f", 0.25, 0.5, 0.0623], ["Ga", "4j", 0.059, 0.5, 0.7168]], "relaxed_in": "r²SCAN", "starting_structure": "a calculated one from the Alexandria database"}, "ground_state": {"method": "r²SCAN", "program": "our DFT code", "energy_above_hull_meV_per_atom": 114, "magnetic_order": "none"}, "notes_on_the_results": {"notes": ["The remaining notes are on the crystal's structure and ground state.", "Another structure of this formula, one built by analogy with a form of SrPdIn₄, in space group Cmcm, lies 24 meV per atom below the crystal."]}, "run_times": {"this_property": ["Our DFT code, r²SCAN single point with Bader charges (12 atoms, 360 k-points): 43 s on 4 vCPUs (AMD EPYC)."]}}